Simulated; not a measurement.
{"series": "A film of a wurtzite-type crystal (0001), 8 cation planes thick, at the polar bulk's lattice, between Si-ended CoSi₂(111) electrodes", "what_changes": "the film", "about": "These values are gathered from the members' own records, and the series may have further members that aren't given here. A pair of members is compared in the methods that have both. The methods disagree on it if two put it in opposite orders, each by more than any stated margin, and it's otherwise too close to tell if one is within that margin. Signs are counted likewise. A percentage is null where the mean size is within the margin. Agreement between methods doesn't show that they're right.", "quantities": [{"quantity": "the electron barrier at the top electrode, with the polarisation pointing towards it, with HSE06's band edges, in eV", "methods_and_checks": ["Each is a shorted, periodic stack at 0 K, relaxed in r²SCAN+rVV10 in VASP from one domain, with interfaces that the learned potential PET-MAD proposed. The other methods are single points on that structure. The electrodes are strained onto the film, by amounts and in cells that can differ between members. An alloy is one ordered arrangement. A stack with an electrode of pure Fe, Co or Ni has collinear spin, and any other has no spin, even if it's magnetic. A barrier is the distance from the Fermi level to the film's band edge, extrapolated to its outermost cations along the straight line of the electrostatic potential at its middle's atoms, whose slope is the field. In a polar (001) fluorite that line is fitted with a tail from each face, which falls to 31% a plane, so its field is the one that the middle would have without the faces' distortions. The values with HSE06's edges are r²SCAN+rVV10's, moved by HSE06's shift of the edge in the film's bulk, so for one bulk their changes are r²SCAN+rVV10's own. These ideal interfaces miss our marks against measured ones, which are rough, oxidised and full of defects. Our 52 barriers with HSE06's edges are a mean of 0.6 eV (28%) off, counting three that we couldn't calculate as wholly wrong, and their changes between electrodes 0.47 eV (94%), with 71% of signs right. In GaN the Fermi level always came out too near the valence band, by up to 1.2 eV. In our own tests, HSE06 in the whole stack differed from its edges alone by a mean of 0.15 eV, and by up to 0.7 (25%). An electrode twice as thick moved two stacks' barriers by up to 0.07 eV (3%), and Quantum ESPRESSO matched VASP's PBEsol barriers to a mean of 0.01 eV (under 1%). Faces of nearly the same energy can have very different barriers, and the search can miss a lower one. Between HfO₂, Hf₀.₅Zr₀.₅O₂ and ZrO₂ on one electrode, beyond the usual shift between those films, 30% of the barriers differed by over 0.25 eV (14% of their mean), and the worst by 2.5 eV, which can reverse the change on switching. So such a difference may come from the face that was found, and not from the film or electrode."], "members": [{"member": "AlN", "note": "Its cell has 33 Å², with an electrode strained by up to 5%. It has doubts on a distorted electrode.", "HSE06's edges on r²SCAN+rVV10's line-up": 2.53}, {"member": "Al₀.₆₇Sc₀.₃₃N", "note": "Its cell has 83 Å², with an electrode strained by up to 2%. It has doubts on a distorted electrode.", "HSE06's edges on r²SCAN+rVV10's line-up": 1.49}, {"member": "Al₀.₇₅Sc₀.₂₅N", "note": "Its cell has 36 Å², with an electrode strained by up to 1%. It has doubts on a distorted electrode.", "HSE06's edges on r²SCAN+rVV10's line-up": 2.25}, {"member": "Al₀.₇₅Y₀.₂₅N", "note": "Its cell has 37 Å², with an electrode strained by up to 3%. It has doubts on a distorted electrode.", "HSE06's edges on r²SCAN+rVV10's line-up": 1.63}, {"member": "Al₀.₈₆B₀.₁₄N", "note": "Its cell has 56 Å², with an electrode strained by up to 7%. It has doubts on a distorted electrode.", "HSE06's edges on r²SCAN+rVV10's line-up": 3.14}, {"member": "GaN", "note": "Its cell has 35 Å², with an electrode strained by up to 2%. It has doubts on a distorted electrode, the k-mesh and carriers that may spill into the film in r²SCAN+rVV10.", "HSE06's edges on r²SCAN+rVV10's line-up": 1.54}, {"member": "Ga₀.₆₇Sc₀.₃₃N", "note": "Its cell has 85 Å², with an electrode strained by up to 0%.", "HSE06's edges on r²SCAN+rVV10's line-up": 1.86}, {"member": "ZnO", "note": "Its cell has 36 Å², with an electrode strained by up to 1%. It has doubts on a distorted electrode and the k-mesh. ", "HSE06's edges on r²SCAN+rVV10's line-up": 0.25}, {"member": "Zn₀.₆₇Mg₀.₃₃O", "note": "Its cell has 82 Å², with an electrode strained by up to 2%. It has doubts on a distorted electrode, the k-mesh and carriers that may spill into the film in r²SCAN+rVV10. ", "HSE06's edges on r²SCAN+rVV10's line-up": 0.55}]}, {"quantity": "the electron barrier at the top electrode, with the polarisation pointing towards it, in eV", "methods_and_checks": ["Each is a shorted, periodic stack at 0 K, relaxed in r²SCAN+rVV10 in VASP from one domain, with interfaces that the learned potential PET-MAD proposed. The other methods are single points on that structure. The electrodes are strained onto the film, by amounts and in cells that can differ between members. An alloy is one ordered arrangement. A stack with an electrode of pure Fe, Co or Ni has collinear spin, and any other has no spin, even if it's magnetic. A barrier is the distance from the Fermi level to the film's band edge, extrapolated to its outermost cations along the straight line of the electrostatic potential at its middle's atoms, whose slope is the field. In a polar (001) fluorite that line is fitted with a tail from each face, which falls to 31% a plane, so its field is the one that the middle would have without the faces' distortions. These ideal interfaces miss our marks against measured ones, which are rough, oxidised and full of defects. Our 52 barriers with HSE06's edges are a mean of 0.6 eV (28%) off, counting three that we couldn't calculate as wholly wrong, and their changes between electrodes 0.47 eV (94%), with 71% of signs right. In GaN the Fermi level always came out too near the valence band, by up to 1.2 eV. In our own tests, HSE06 in the whole stack differed from its edges alone by a mean of 0.15 eV, and by up to 0.7 (25%). An electrode twice as thick moved two stacks' barriers by up to 0.07 eV (3%), and Quantum ESPRESSO matched VASP's PBEsol barriers to a mean of 0.01 eV (under 1%). Faces of nearly the same energy can have very different barriers, and the search can miss a lower one. Between HfO₂, Hf₀.₅Zr₀.₅O₂ and ZrO₂ on one electrode, beyond the usual shift between those films, 30% of the barriers differed by over 0.25 eV (14% of their mean), and the worst by 2.5 eV, which can reverse the change on switching. So such a difference may come from the face that was found, and not from the film or electrode."], "members": [{"member": "AlN", "note": "Its cell has 33 Å², with an electrode strained by up to 5%. It has doubts on a distorted electrode.", "r²SCAN+rVV10": 2.44, "PBEsol": 1.96, "LDA": 2.04, "RPBE": 2.07}, {"member": "Al₀.₆₇Sc₀.₃₃N", "note": "Its cell has 83 Å², with an electrode strained by up to 2%. It has doubts on a distorted electrode.", "r²SCAN+rVV10": 1.15, "PBEsol": 0.87, "LDA": 0.8, "RPBE": 1.0}, {"member": "Al₀.₇₅Sc₀.₂₅N", "note": "Its cell has 36 Å², with an electrode strained by up to 1%. It has doubts on a distorted electrode.", "r²SCAN+rVV10": 1.92, "PBEsol": 1.58, "LDA": 1.51, "RPBE": 1.72}, {"member": "Al₀.₇₅Y₀.₂₅N", "note": "Its cell has 37 Å², with an electrode strained by up to 3%. It has doubts on a distorted electrode.", "r²SCAN+rVV10": 1.54, "PBEsol": 1.13, "LDA": 1.18, "RPBE": 1.26}, {"member": "Al₀.₈₆B₀.₁₄N", "note": "Its cell has 56 Å², with an electrode strained by up to 7%. It has doubts on a distorted electrode.", "r²SCAN+rVV10": 3.03, "PBEsol": 2.54, "LDA": 2.6, "RPBE": 2.64}, {"member": "GaN", "note": "Its cell has 35 Å², with an electrode strained by up to 2%. It has doubts on a distorted electrode, the k-mesh and carriers that may spill into the film in r²SCAN+rVV10.", "r²SCAN+rVV10": 1.17, "PBEsol": 0.84, "LDA": 0.89, "RPBE": 0.93}, {"member": "Ga₀.₆₇Sc₀.₃₃N", "note": "Its cell has 85 Å², with an electrode strained by up to 0%.", "r²SCAN+rVV10": 1.53, "PBEsol": 1.22, "LDA": 1.26, "RPBE": 1.34}, {"member": "ZnO", "note": "Its cell has 36 Å², with an electrode strained by up to 1%. It has doubts on a distorted electrode and the k-mesh. ", "r²SCAN+rVV10": -0.19, "PBEsol": -0.36, "LDA": -0.35, "RPBE": -0.27}, {"member": "Zn₀.₆₇Mg₀.₃₃O", "note": "Its cell has 82 Å², with an electrode strained by up to 2%. It has doubts on a distorted electrode, the k-mesh and carriers that may spill into the film in r²SCAN+rVV10. ", "r²SCAN+rVV10": 0.16, "PBEsol": -0.18, "LDA": -0.21, "RPBE": 0.02}], "agreement": {"margin": 0.05, "all methods": {"on_each_member's_sign": {"agree": 8, "disagree": 1}, "on_each_pair's_order": {"agree": 34, "disagree": 1, "too_close_to_tell": 1}}, "PBEsol against r²SCAN+rVV10": {"on_each_member's_sign": {"agree": 8, "disagree": 1}, "on_each_pair's_order": {"agree": 34, "disagree": 0, "too_close_to_tell": 2}, "mean_difference": -0.35, "mean_absolute_difference_as_percent_of_the_mean_size": 24.0, "mean_absolute_difference_in_changes_between_members_as_percent_of_their_mean_size": 9.7}, "LDA against r²SCAN+rVV10": {"on_each_member's_sign": {"agree": 8, "disagree": 1}, "on_each_pair's_order": {"agree": 34, "disagree": 0, "too_close_to_tell": 2}, "mean_difference": -0.337, "mean_absolute_difference_as_percent_of_the_mean_size": 23.1, "mean_absolute_difference_in_changes_between_members_as_percent_of_their_mean_size": 8.1}, "RPBE against r²SCAN+rVV10": {"on_each_member's_sign": {"agree": 8, "disagree": 0, "too_close_to_tell": 1}, "on_each_pair's_order": {"agree": 34, "disagree": 0, "too_close_to_tell": 2}, "mean_difference": -0.227, "mean_absolute_difference_as_percent_of_the_mean_size": 15.5, "mean_absolute_difference_in_changes_between_members_as_percent_of_their_mean_size": 10.4}}}, {"quantity": "the electron barrier at the top electrode, with the polarisation pointing away from it, with HSE06's band edges, in eV", "methods_and_checks": ["Each is a shorted, periodic stack at 0 K, relaxed in r²SCAN+rVV10 in VASP from one domain, with interfaces that the learned potential PET-MAD proposed. The other methods are single points on that structure. The electrodes are strained onto the film, by amounts and in cells that can differ between members. An alloy is one ordered arrangement. A stack with an electrode of pure Fe, Co or Ni has collinear spin, and any other has no spin, even if it's magnetic. A barrier is the distance from the Fermi level to the film's band edge, extrapolated to its outermost cations along the straight line of the electrostatic potential at its middle's atoms, whose slope is the field. In a polar (001) fluorite that line is fitted with a tail from each face, which falls to 31% a plane, so its field is the one that the middle would have without the faces' distortions. The values with HSE06's edges are r²SCAN+rVV10's, moved by HSE06's shift of the edge in the film's bulk, so for one bulk their changes are r²SCAN+rVV10's own. These ideal interfaces miss our marks against measured ones, which are rough, oxidised and full of defects. Our 52 barriers with HSE06's edges are a mean of 0.6 eV (28%) off, counting three that we couldn't calculate as wholly wrong, and their changes between electrodes 0.47 eV (94%), with 71% of signs right. In GaN the Fermi level always came out too near the valence band, by up to 1.2 eV. In our own tests, HSE06 in the whole stack differed from its edges alone by a mean of 0.15 eV, and by up to 0.7 (25%). An electrode twice as thick moved two stacks' barriers by up to 0.07 eV (3%), and Quantum ESPRESSO matched VASP's PBEsol barriers to a mean of 0.01 eV (under 1%). Faces of nearly the same energy can have very different barriers, and the search can miss a lower one. Between HfO₂, Hf₀.₅Zr₀.₅O₂ and ZrO₂ on one electrode, beyond the usual shift between those films, 30% of the barriers differed by over 0.25 eV (14% of their mean), and the worst by 2.5 eV, which can reverse the change on switching. So such a difference may come from the face that was found, and not from the film or electrode."], "members": [{"member": "AlN", "note": "Its cell has 33 Å², with an electrode strained by up to 5%. It has doubts on a distorted electrode.", "HSE06's edges on r²SCAN+rVV10's line-up": 2.06}, {"member": "Al₀.₆₇Sc₀.₃₃N", "note": "Its cell has 83 Å², with an electrode strained by up to 2%. It has doubts on a distorted electrode.", "HSE06's edges on r²SCAN+rVV10's line-up": 1.32}, {"member": "Al₀.₇₅Sc₀.₂₅N", "note": "Its cell has 36 Å², with an electrode strained by up to 1%. It has doubts on a distorted electrode.", "HSE06's edges on r²SCAN+rVV10's line-up": 1.77}, {"member": "Al₀.₇₅Y₀.₂₅N", "note": "Its cell has 37 Å², with an electrode strained by up to 3%. It has doubts on a distorted electrode.", "HSE06's edges on r²SCAN+rVV10's line-up": 1.06}, {"member": "Al₀.₈₆B₀.₁₄N", "note": "Its cell has 56 Å², with an electrode strained by up to 7%. It has doubts on a distorted electrode.", "HSE06's edges on r²SCAN+rVV10's line-up": 2.86}, {"member": "GaN", "note": "Its cell has 35 Å², with an electrode strained by up to 2%. It has doubts on a distorted electrode, the k-mesh and carriers that may spill into the film in r²SCAN+rVV10.", "HSE06's edges on r²SCAN+rVV10's line-up": 0.62}, {"member": "Ga₀.₆₇Sc₀.₃₃N", "note": "Its cell has 85 Å², with an electrode strained by up to 0%.", "HSE06's edges on r²SCAN+rVV10's line-up": 1.19}, {"member": "ZnO", "note": "Its cell has 36 Å², with an electrode strained by up to 1%. It has doubts on a distorted electrode and the k-mesh. ", "HSE06's edges on r²SCAN+rVV10's line-up": -0.66}, {"member": "Zn₀.₆₇Mg₀.₃₃O", "note": "Its cell has 82 Å², with an electrode strained by up to 2%. It has doubts on a distorted electrode, the k-mesh and carriers that may spill into the film in r²SCAN+rVV10. ", "HSE06's edges on r²SCAN+rVV10's line-up": 0.12}]}, {"quantity": "the electron barrier at the top electrode, with the polarisation pointing away from it, in eV", "methods_and_checks": ["Each is a shorted, periodic stack at 0 K, relaxed in r²SCAN+rVV10 in VASP from one domain, with interfaces that the learned potential PET-MAD proposed. The other methods are single points on that structure. The electrodes are strained onto the film, by amounts and in cells that can differ between members. An alloy is one ordered arrangement. A stack with an electrode of pure Fe, Co or Ni has collinear spin, and any other has no spin, even if it's magnetic. A barrier is the distance from the Fermi level to the film's band edge, extrapolated to its outermost cations along the straight line of the electrostatic potential at its middle's atoms, whose slope is the field. In a polar (001) fluorite that line is fitted with a tail from each face, which falls to 31% a plane, so its field is the one that the middle would have without the faces' distortions. These ideal interfaces miss our marks against measured ones, which are rough, oxidised and full of defects. Our 52 barriers with HSE06's edges are a mean of 0.6 eV (28%) off, counting three that we couldn't calculate as wholly wrong, and their changes between electrodes 0.47 eV (94%), with 71% of signs right. In GaN the Fermi level always came out too near the valence band, by up to 1.2 eV. In our own tests, HSE06 in the whole stack differed from its edges alone by a mean of 0.15 eV, and by up to 0.7 (25%). An electrode twice as thick moved two stacks' barriers by up to 0.07 eV (3%), and Quantum ESPRESSO matched VASP's PBEsol barriers to a mean of 0.01 eV (under 1%). Faces of nearly the same energy can have very different barriers, and the search can miss a lower one. Between HfO₂, Hf₀.₅Zr₀.₅O₂ and ZrO₂ on one electrode, beyond the usual shift between those films, 30% of the barriers differed by over 0.25 eV (14% of their mean), and the worst by 2.5 eV, which can reverse the change on switching. So such a difference may come from the face that was found, and not from the film or electrode."], "members": [{"member": "AlN", "note": "Its cell has 33 Å², with an electrode strained by up to 5%. It has doubts on a distorted electrode.", "r²SCAN+rVV10": 1.96, "PBEsol": 1.53, "LDA": 1.61, "RPBE": 1.62}, {"member": "Al₀.₆₇Sc₀.₃₃N", "note": "Its cell has 83 Å², with an electrode strained by up to 2%. It has doubts on a distorted electrode.", "r²SCAN+rVV10": 0.98, "PBEsol": 0.73, "LDA": 0.69, "RPBE": 0.84}, {"member": "Al₀.₇₅Sc₀.₂₅N", "note": "Its cell has 36 Å², with an electrode strained by up to 1%. It has doubts on a distorted electrode.", "r²SCAN+rVV10": 1.44, "PBEsol": 1.16, "LDA": 1.1, "RPBE": 1.27}, {"member": "Al₀.₇₅Y₀.₂₅N", "note": "Its cell has 37 Å², with an electrode strained by up to 3%. It has doubts on a distorted electrode.", "r²SCAN+rVV10": 0.96, "PBEsol": 0.64, "LDA": 0.68, "RPBE": 0.72}, {"member": "Al₀.₈₆B₀.₁₄N", "note": "Its cell has 56 Å², with an electrode strained by up to 7%. It has doubts on a distorted electrode.", "PBEsol": 2.3, "LDA": 2.38, "RPBE": 2.37}, {"member": "GaN", "note": "Its cell has 35 Å², with an electrode strained by up to 2%. It has doubts on a distorted electrode, the k-mesh and carriers that may spill into the film in r²SCAN+rVV10.", "r²SCAN+rVV10": 0.24, "PBEsol": 0.03, "LDA": 0.07, "RPBE": 0.09}, {"member": "Ga₀.₆₇Sc₀.₃₃N", "note": "Its cell has 85 Å², with an electrode strained by up to 0%.", "r²SCAN+rVV10": 0.86, "PBEsol": 0.66, "LDA": 0.71, "RPBE": 0.76}, {"member": "ZnO", "note": "Its cell has 36 Å², with an electrode strained by up to 1%. It has doubts on a distorted electrode and the k-mesh. ", "r²SCAN+rVV10": -1.1, "PBEsol": -1.18, "LDA": -1.17, "RPBE": -1.12}, {"member": "Zn₀.₆₇Mg₀.₃₃O", "note": "Its cell has 82 Å², with an electrode strained by up to 2%. It has doubts on a distorted electrode, the k-mesh and carriers that may spill into the film in r²SCAN+rVV10. ", "r²SCAN+rVV10": -0.27, "RPBE": -0.35}]}, {"quantity": "the upward polarisation in the film's middle, as a share of the bulk's at the same strain, after relaxing from the upward state", "methods_and_checks": ["Each is a shorted, periodic stack at 0 K, relaxed in r²SCAN+rVV10 in VASP from one domain, with interfaces that the learned potential PET-MAD proposed. The other methods are single points on that structure. The electrodes are strained onto the film, by amounts and in cells that can differ between members. An alloy is one ordered arrangement. A stack with an electrode of pure Fe, Co or Ni has collinear spin, and any other has no spin, even if it's magnetic. The barriers' changes on switching also miss our mark. Eight are a mean of 0.7 eV (130%) from measured ones, which is worse than guessing no change. SrRuO₃'s screening length on BaTiO₃ is 2.1 and 3.4 times two measured ones. An electrode twice as thick moved two stacks' changes by 0.05 eV (14 and 10%). Faces of nearly the same energy can have very different barriers, and the search can miss a lower one. Between HfO₂, Hf₀.₅Zr₀.₅O₂ and ZrO₂ on one electrode, beyond the usual shift between those films, 30% of the barriers differed by over 0.25 eV (14% of their mean), and the worst by 2.5 eV, which can reverse the change on switching. So such a difference may come from the face that was found, and not from the film or electrode."], "members": [{"member": "AlN", "note": "Its cell has 33 Å², with an electrode strained by up to 5%. It has doubts on a distorted electrode.", "r²SCAN+rVV10": 1.01}, {"member": "Al₀.₆₇Sc₀.₃₃N", "note": "Its cell has 83 Å², with an electrode strained by up to 2%. It has doubts on a distorted electrode.", "r²SCAN+rVV10": 1.01}, {"member": "Al₀.₇₅Sc₀.₂₅N", "note": "Its cell has 36 Å², with an electrode strained by up to 1%. It has doubts on a distorted electrode.", "r²SCAN+rVV10": 1.01}, {"member": "Al₀.₇₅Y₀.₂₅N", "note": "Its cell has 37 Å², with an electrode strained by up to 3%. It has doubts on a distorted electrode.", "r²SCAN+rVV10": 1.01}, {"member": "Al₀.₈₆B₀.₁₄N", "note": "Its cell has 56 Å², with an electrode strained by up to 7%. It has doubts on a distorted electrode.", "r²SCAN+rVV10": 1.01}, {"member": "GaN", "note": "Its cell has 35 Å², with an electrode strained by up to 2%. It has doubts on a distorted electrode, the k-mesh and carriers that may spill into the film in r²SCAN+rVV10.", "r²SCAN+rVV10": 1.02}, {"member": "Ga₀.₆₇Sc₀.₃₃N", "note": "Its cell has 85 Å², with an electrode strained by up to 0%.", "r²SCAN+rVV10": 1.03}, {"member": "ZnO", "note": "Its cell has 36 Å², with an electrode strained by up to 1%. It has doubts on a distorted electrode and the k-mesh. ", "r²SCAN+rVV10": 1.03}, {"member": "Zn₀.₆₇Mg₀.₃₃O", "note": "Its cell has 82 Å², with an electrode strained by up to 2%. It has doubts on a distorted electrode, the k-mesh and carriers that may spill into the film in r²SCAN+rVV10. ", "r²SCAN+rVV10": 1.01}]}, {"quantity": "the top electrode's electron barrier with the polarisation pointing away from it, less that with it pointing towards it, in eV", "methods_and_checks": ["Each is a shorted, periodic stack at 0 K, relaxed in r²SCAN+rVV10 in VASP from one domain, with interfaces that the learned potential PET-MAD proposed. The other methods are single points on that structure. The electrodes are strained onto the film, by amounts and in cells that can differ between members. An alloy is one ordered arrangement. A stack with an electrode of pure Fe, Co or Ni has collinear spin, and any other has no spin, even if it's magnetic. A barrier is the distance from the Fermi level to the film's band edge, extrapolated to its outermost cations along the straight line of the electrostatic potential at its middle's atoms, whose slope is the field. In a polar (001) fluorite that line is fitted with a tail from each face, which falls to 31% a plane, so its field is the one that the middle would have without the faces' distortions. A cubic electrode on a perovskite starts from one registry in both polarities, and otherwise each polarity has its own lowest interfaces. A change in their bonding can outweigh the imperfect screening, and reverse the sign. The barriers' changes on switching also miss our mark. Eight are a mean of 0.7 eV (130%) from measured ones, which is worse than guessing no change. SrRuO₃'s screening length on BaTiO₃ is 2.1 and 3.4 times two measured ones. An electrode twice as thick moved two stacks' changes by 0.05 eV (14 and 10%). Faces of nearly the same energy can have very different barriers, and the search can miss a lower one. Between HfO₂, Hf₀.₅Zr₀.₅O₂ and ZrO₂ on one electrode, beyond the usual shift between those films, 30% of the barriers differed by over 0.25 eV (14% of their mean), and the worst by 2.5 eV, which can reverse the change on switching. So such a difference may come from the face that was found, and not from the film or electrode."], "members": [{"member": "AlN", "note": "Its cell has 33 Å², with an electrode strained by up to 5%. It has doubts on a distorted electrode.", "r²SCAN+rVV10": -0.47, "PBEsol": -0.44, "LDA": -0.43, "RPBE": -0.45}, {"member": "Al₀.₆₇Sc₀.₃₃N", "note": "Its cell has 83 Å², with an electrode strained by up to 2%. It has doubts on a distorted electrode.", "r²SCAN+rVV10": -0.17, "PBEsol": -0.14, "LDA": -0.11, "RPBE": -0.16}, {"member": "Al₀.₇₅Sc₀.₂₅N", "note": "Its cell has 36 Å², with an electrode strained by up to 1%. It has doubts on a distorted electrode.", "r²SCAN+rVV10": -0.48, "PBEsol": -0.42, "LDA": -0.41, "RPBE": -0.45}, {"member": "Al₀.₇₅Y₀.₂₅N", "note": "Its cell has 37 Å², with an electrode strained by up to 3%. It has doubts on a distorted electrode."}, {"member": "Al₀.₈₆B₀.₁₄N", "note": "Its cell has 56 Å², with an electrode strained by up to 7%. It has doubts on a distorted electrode.", "r²SCAN+rVV10": -0.28, "PBEsol": -0.24, "LDA": -0.22, "RPBE": -0.27}, {"member": "GaN", "note": "Its cell has 35 Å², with an electrode strained by up to 2%. It has doubts on a distorted electrode, the k-mesh and carriers that may spill into the film in r²SCAN+rVV10.", "r²SCAN+rVV10": -0.92, "PBEsol": -0.82, "LDA": -0.82, "RPBE": -0.84}, {"member": "Ga₀.₆₇Sc₀.₃₃N", "note": "Its cell has 85 Å², with an electrode strained by up to 0%.", "r²SCAN+rVV10": -0.66, "PBEsol": -0.56, "LDA": -0.55, "RPBE": -0.59}, {"member": "ZnO", "note": "Its cell has 36 Å², with an electrode strained by up to 1%. It has doubts on a distorted electrode and the k-mesh. ", "r²SCAN+rVV10": -0.91, "PBEsol": -0.82, "LDA": -0.82, "RPBE": -0.85}, {"member": "Zn₀.₆₇Mg₀.₃₃O", "note": "Its cell has 82 Å², with an electrode strained by up to 2%. It has doubts on a distorted electrode, the k-mesh and carriers that may spill into the film in r²SCAN+rVV10. ", "r²SCAN+rVV10": -0.43, "PBEsol": -0.31, "LDA": -0.28, "RPBE": -0.37}]}, {"quantity": "the top electrode's effective screening length, in Å", "methods_and_checks": ["Each is a shorted, periodic stack at 0 K, relaxed in r²SCAN+rVV10 in VASP from one domain, with interfaces that the learned potential PET-MAD proposed. The other methods are single points on that structure. The electrodes are strained onto the film, by amounts and in cells that can differ between members. An alloy is one ordered arrangement. A stack with an electrode of pure Fe, Co or Ni has collinear spin, and any other has no spin, even if it's magnetic. A barrier is the distance from the Fermi level to the film's band edge, extrapolated to its outermost cations along the straight line of the electrostatic potential at its middle's atoms, whose slope is the field. In a polar (001) fluorite that line is fitted with a tail from each face, which falls to 31% a plane, so its field is the one that the middle would have without the faces' distortions. The effective screening length is ε₀ times the barrier's change on switching, over the displacement field's. A cubic electrode on a perovskite starts from one registry in both polarities, and otherwise each polarity has its own lowest interfaces. A change in their bonding can outweigh the imperfect screening, and reverse the sign. The barriers' changes on switching also miss our mark. Eight are a mean of 0.7 eV (130%) from measured ones, which is worse than guessing no change. SrRuO₃'s screening length on BaTiO₃ is 2.1 and 3.4 times two measured ones. An electrode twice as thick moved two stacks' changes by 0.05 eV (14 and 10%). Faces of nearly the same energy can have very different barriers, and the search can miss a lower one. Between HfO₂, Hf₀.₅Zr₀.₅O₂ and ZrO₂ on one electrode, beyond the usual shift between those films, 30% of the barriers differed by over 0.25 eV (14% of their mean), and the worst by 2.5 eV, which can reverse the change on switching. So such a difference may come from the face that was found, and not from the film or electrode."], "members": [{"member": "AlN", "note": "Its cell has 33 Å², with an electrode strained by up to 5%. It has doubts on a distorted electrode.", "r²SCAN+rVV10": -0.015}, {"member": "Al₀.₆₇Sc₀.₃₃N", "note": "Its cell has 83 Å², with an electrode strained by up to 2%. It has doubts on a distorted electrode.", "r²SCAN+rVV10": -0.007}, {"member": "Al₀.₇₅Sc₀.₂₅N", "note": "Its cell has 36 Å², with an electrode strained by up to 1%. It has doubts on a distorted electrode.", "r²SCAN+rVV10": -0.018}, {"member": "Al₀.₇₅Y₀.₂₅N", "note": "Its cell has 37 Å², with an electrode strained by up to 3%. It has doubts on a distorted electrode."}, {"member": "Al₀.₈₆B₀.₁₄N", "note": "Its cell has 56 Å², with an electrode strained by up to 7%. It has doubts on a distorted electrode.", "r²SCAN+rVV10": -0.009}, {"member": "GaN", "note": "Its cell has 35 Å², with an electrode strained by up to 2%. It has doubts on a distorted electrode, the k-mesh and carriers that may spill into the film in r²SCAN+rVV10.", "r²SCAN+rVV10": -0.029}, {"member": "Ga₀.₆₇Sc₀.₃₃N", "note": "Its cell has 85 Å², with an electrode strained by up to 0%.", "r²SCAN+rVV10": -0.025}, {"member": "ZnO", "note": "Its cell has 36 Å², with an electrode strained by up to 1%. It has doubts on a distorted electrode and the k-mesh. ", "r²SCAN+rVV10": -0.045}, {"member": "Zn₀.₆₇Mg₀.₃₃O", "note": "Its cell has 82 Å², with an electrode strained by up to 2%. It has doubts on a distorted electrode, the k-mesh and carriers that may spill into the film in r²SCAN+rVV10. "}]}, {"quantity": "the field along the polarisation, in MV/cm", "methods_and_checks": ["Each is a shorted, periodic stack at 0 K, relaxed in r²SCAN+rVV10 in VASP from one domain, with interfaces that the learned potential PET-MAD proposed. The other methods are single points on that structure. The electrodes are strained onto the film, by amounts and in cells that can differ between members. An alloy is one ordered arrangement. A stack with an electrode of pure Fe, Co or Ni has collinear spin, and any other has no spin, even if it's magnetic. A barrier is the distance from the Fermi level to the film's band edge, extrapolated to its outermost cations along the straight line of the electrostatic potential at its middle's atoms, whose slope is the field. In a polar (001) fluorite that line is fitted with a tail from each face, which falls to 31% a plane, so its field is the one that the middle would have without the faces' distortions. A cubic electrode on a perovskite starts from one registry in both polarities, and otherwise each polarity has its own lowest interfaces. A change in their bonding can outweigh the imperfect screening, and reverse the sign. The barriers' changes on switching also miss our mark. Eight are a mean of 0.7 eV (130%) from measured ones, which is worse than guessing no change. SrRuO₃'s screening length on BaTiO₃ is 2.1 and 3.4 times two measured ones. An electrode twice as thick moved two stacks' changes by 0.05 eV (14 and 10%). Faces of nearly the same energy can have very different barriers, and the search can miss a lower one. Between HfO₂, Hf₀.₅Zr₀.₅O₂ and ZrO₂ on one electrode, beyond the usual shift between those films, 30% of the barriers differed by over 0.25 eV (14% of their mean), and the worst by 2.5 eV, which can reverse the change on switching. So such a difference may come from the face that was found, and not from the film or electrode."], "members": [{"member": "AlN", "note": "Its cell has 33 Å², with an electrode strained by up to 5%. It has doubts on a distorted electrode.", "r²SCAN+rVV10": 2.71, "PBEsol": 2.5, "LDA": 2.45, "RPBE": 2.56}, {"member": "Al₀.₆₇Sc₀.₃₃N", "note": "Its cell has 83 Å², with an electrode strained by up to 2%. It has doubts on a distorted electrode.", "r²SCAN+rVV10": 0.98, "PBEsol": 0.77, "LDA": 0.63, "RPBE": 0.9}, {"member": "Al₀.₇₅Sc₀.₂₅N", "note": "Its cell has 36 Å², with an electrode strained by up to 1%. It has doubts on a distorted electrode.", "r²SCAN+rVV10": 2.74, "PBEsol": 2.39, "LDA": 2.31, "RPBE": 2.59}, {"member": "Al₀.₇₅Y₀.₂₅N", "note": "Its cell has 37 Å², with an electrode strained by up to 3%. It has doubts on a distorted electrode."}, {"member": "Al₀.₈₆B₀.₁₄N", "note": "Its cell has 56 Å², with an electrode strained by up to 7%. It has doubts on a distorted electrode.", "r²SCAN+rVV10": 1.65, "PBEsol": 1.42, "LDA": 1.3, "RPBE": 1.58}, {"member": "GaN", "note": "Its cell has 35 Å², with an electrode strained by up to 2%. It has doubts on a distorted electrode, the k-mesh and carriers that may spill into the film in r²SCAN+rVV10.", "r²SCAN+rVV10": 5.07, "PBEsol": 4.49, "LDA": 4.52, "RPBE": 4.64}, {"member": "Ga₀.₆₇Sc₀.₃₃N", "note": "Its cell has 85 Å², with an electrode strained by up to 0%.", "r²SCAN+rVV10": 3.65, "PBEsol": 3.06, "LDA": 3.01, "RPBE": 3.22}, {"member": "ZnO", "note": "Its cell has 36 Å², with an electrode strained by up to 1%. It has doubts on a distorted electrode and the k-mesh. ", "r²SCAN+rVV10": 4.95, "PBEsol": 4.49, "LDA": 4.46, "RPBE": 4.65}, {"member": "Zn₀.₆₇Mg₀.₃₃O", "note": "Its cell has 82 Å², with an electrode strained by up to 2%. It has doubts on a distorted electrode, the k-mesh and carriers that may spill into the film in r²SCAN+rVV10. ", "r²SCAN+rVV10": 2.36, "PBEsol": 1.72, "LDA": 1.54, "RPBE": 2.03}]}]}